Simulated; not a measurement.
{"formula": "LaNi3Ga", "space_group": "Imma", "property": "optical response and colour of a metal", "method": {"name": "r²SCAN", "program": "dft", "known_error": "In our tests on 21 metals, its reflectance near 633 nm missed the measured one by 4 percentage points in the median, but by 19 to 28 in copper, TiN and AuAl₂, and in an earlier test by 38 in VN."}, "notes": ["The spectrum is that of independent particles, without local fields or spin–orbit coupling. The free electrons' damping isn't calculated, but taken as 0.1 eV. The transitions between bands are smeared by 0.1 eV, and their lifetimes, which would smooth peaks and dips, are left out.", "A reflectance is a flat surface's at normal incidence, and the colour is that of its mirror reflection in daylight. They and ε are means over polarisations. The film is free-standing and has that mean ε, and the sunlight is AM1.5G. The sphere is far smaller than the wavelength, and a value for a range is a mean over photon energy.", "r²SCAN misplaces the f levels of La, so the transitions from or to them are unreliable.", "The lowest plasmon is taken as the first energy at which ε₁ rises through zero with an ε₂ under 2, or under 5 if that zero is sharp. The strongest peak of energy loss can lie far higher. Over 8 eV ε₁ often grazes zero, so the plasmon can be many eV wide, and another zero could have counted. Its energy hasn't been tested against measurement."], "values": {"unscreened_plasma_energy_of_free_electrons_eV": 2.62, "least_unscreened_plasma_energy_over_polarisations_eV": 2.35, "polarisation_of_plasmon_and_onset": "along c", "lowest_plasmon_eV": 12.5, "interband_onset_eV": null, "reflectance_percent": {"450 nm": 52, "550 nm": 60, "633 nm": 64, "650 nm": 65}, "permittivity_at_633_nm": {"ε1": -9.0, "ε2": 20}, "interband_ε2": {"0.5 eV": 87, "0.75 eV": 56, "1 eV": 43, "1.25 eV": 39, "1.5 eV": 33, "2 eV": 19, "3 eV": 11, "5 eV": 6.9}, "plasmonic_quality_−ε1/ε2_at_633_nm": 0.46, "colour_CIELAB": {"L*": 82, "a*": -1, "b*": 7, "C*": 7}, "sunlight_absorbed_by_an_opaque_piece_percent": 38, "daylight_through_a_10_nm_film_percent": 25, "width_of_hyperbolic_range_eV": 0.0, "absorption_of_a_small_sphere_in_water_um2_per_um3": {"400 to 700 nm": 19, "700 to 1350 nm": 4.1}, "mean_interband_ε2_from_800_to_2500_nm": 48}, "structure": {"cell": {"a": 4.967, "b": 8.379, "c": 8.076}, "sites": [["La", "4e", 0, 0.25, 0.4487], ["Ni", "4e", 0, 0.25, 0.8337], ["Ni", "8g", 0.25, 0.5225, 0.25], ["Ga", "4a", 0, 0, 0]], "relaxed_in": "r²SCAN", "starting_structure": "a calculated one from the Alexandria database"}, "ground_state": {"method": "r²SCAN", "program": "dft", "energy_above_hull_meV_per_atom": 64, "magnetic_order": "none"}, "notes_on_the_results": {"notes": ["The free electrons' plasma energy is 2.62 eV (2.6 along a, 2.4 along b and 2.9 along c). The plasmon is given for light polarised along c, where the crystal conducts best. That polarisation's ε₁ first rises through zero at 1.23 eV, but with an ε₂ of 29 that is too damped to count as a plasmon. The lowest zero that is sharp, or has little loss, is the plasmon at 12.50 eV.", "For light polarised along c, the ε₂ of the transitions between bands is already over 1 at 0.3 eV, the lowest energy that is looked at, so no onset is given. A clear window, in which it stays under 1 just above the plasmon, is looked for only where the plasmon lies under 5 eV.", "At 633 nm, depending on the polarisation, it reflects 67% along a, 61% along b and 63% along c, a contrast of 6 points.", "The absorption of a small sphere of it in water has no strong, clear peak between 0.5 and 5 eV, but rises to 74 μm² per μm³ by 5 eV. The sphere's plasmon needs ε₁ near −3.5 and a small ε₂.", "From 0.3 eV, the lowest energy that is looked at, to 1.60 eV, ε₁ is negative for one polarisation and positive for another. But to count as hyperbolic it has to be larger in size than ε₂ in both, and no such range is 0.05 eV wide. Within that stretch it comes nearest at 0.96 eV, where ε is 1.4 + 50i along a, 9.7 + 41i along b and −9.1 + 41i along c."]}, "run_times": {"this_property": ["r²SCAN single point with independent-particle optics (10 atoms, 360 k-points, 184 bands, k·p interpolation between the k-points): 1.9 min on 4 vCPUs (AMD EPYC)."]}}